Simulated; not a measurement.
{"formula": "C28H34CdN6O10", "space_group": "P-1", "property": "band gap under pressure", "method": {"name": "r²SCAN+rVV10, from cells of slightly less and more volume with the shape and atoms relaxed, at 0 K", "program": "dft", "known_error": "In our tests of r²SCAN on nine mostly stiff crystals without moments, the gap's dE/d ln V was on average 1.0 eV from the measured one and its dE/dP 7 meV per GPa, though a soft crystal's error per GPa can be many times that."}, "notes": ["Its molecules, chains or layers are only weakly bound to one another, so the modulus, and any slope per GPa, is rough.", "The remaining notes are on the crystal's structure and ground state.", "The gap in r²SCAN+rVV10 is typically 20 to 30% too narrow, by our tests."], "structure": {"cell": {"a": 5.626, "b": 9.519, "c": 13.87, "alpha": 75.02, "beta": 89.6, "gamma": 84.14}, "sites": [["N", "2i", 0.109, 0.8123, 0.139], ["N", "2i", 0.2655, 0.4383, 0.3729], ["N", "2i", 0.3643, 0.9763, 0.3919], ["H", "2i", 0.0165, 0.7648, 0.7266], ["H", "2i", 0.0713, 0.0776, 0.683], ["H", "2i", 0.0779, 0.3073, 0.5445], ["H", "2i", 0.1257, 0.4908, 0.7332], ["H", "2i", 0.13, 0.1261, 0.3617], ["H", "2i", 0.1438, 0.3632, 0.3752], ["H", "2i", 0.2111, 0.2696, 0.874], ["H", "2i", 0.2084, 0.4587, 0.1232], ["H", "2i", 0.197, 0.8381, 0.5068], ["H", "2i", 0.2268, 0.8605, 0.8835], ["H", "2i", 0.2849, 0.4813, 0.94], ["H", "2i", 0.4357, 0.8772, 0.1667], ["H", "2i", 0.4362, 0.9019, 0.7179], ["H", "2i", 0.4685, 0.8926, 0.9298], ["H", "2i", 0.4562, 0.3261, 0.1536], ["H", "2i", 0.4611, 0.647, 0.0263], ["H", "2i", 0.4503, 0.3376, 0.692], ["Cd", "1a", 0, 0, 0], ["C", "2i", 0.0037, 0.5879, 0.2458], ["C", "2i", 0.0445, 0.289, 0.8317], ["C", "2i", 0.154, 0.2548, 0.0955], ["C", "2i", 0.223, 0.5653, 0.2978], ["C", "2i", 0.2292, 0.1005, 0.6389], ["C", "2i", 0.233, 0.2267, 0.5621], ["C", "2i", 0.3158, 0.7928, 0.1904], ["C", "2i", 0.3136, 0.3733, 0.0973], ["C", "2i", 0.3598, 0.8536, 0.4647], ["C", "2i", 0.3805, 0.6729, 0.2697], ["C", "2i", 0.426, 0.4384, 0.9972], ["C", "2i", 0.4339, 0.0023, 0.6588], ["C", "2i", 0.4435, 0.2509, 0.5096], ["C", "2i", 0.469, 0.3873, 0.4303], ["O", "2i", 0.0131, 0.2143, 0.3451], ["O", "2i", 0.044, 0.7439, 0.8619], ["O", "2i", 0.2311, 0.1589, 0.0504], ["O", "2i", 0.3087, 0.9369, 0.9031], ["O", "2i", 0.3452, 0.5542, 0.58]], "relaxed_in": "r²SCAN+rVV10", "starting_structure": "a measured one from the Crystallography Open Database"}, "values": {"gap_slope_with_pressure_meV_per_GPa": -71.2, "gap_slope_with_log_volume_eV": 1.27, "least_direct_gap_slope_with_log_volume_eV": 1.25, "hydrostatic_bulk_modulus_GPa": 17.8}, "ground_state": {"method": "r²SCAN+rVV10", "program": "dft", "energy_above_hull_meV_per_atom": 151, "band_gap_eV": 3.54, "magnetic_order": "none"}, "notes_on_the_results": {"notes": ["With 2% less and more volume (steps of 0.02 in ln V), and the shape and atoms relaxed, the pressure changes by +0.38 and −0.33 GPa, which is a bulk modulus of 17.8 GPa. Each 1% of volume changes a by 0.30%, b by 0.28% and c by 0.50%, and the angles too.", "The r²SCAN+rVV10 gap changes by −26 meV when squeezed and by +25 meV when stretched, so dE/d ln V is 1.27 eV and dE/dP is −71.2 meV per GPa.", "The least direct gap changes by −26 meV when squeezed and by +24 meV when stretched, so its dE/d ln V is 1.25 eV and its dE/dP is −70.2 meV per GPa."]}, "run_times": {"this_property": ["r²SCAN+rVV10 relaxation in a fixed cell, 11 runs (79 atoms, 72 k-points): from 22 s (1 step) to 4.3 min (8 steps) on 16 vCPUs, summing to 28 min.", "r²SCAN+rVV10 single point with band energies, 3 runs (79 atoms, 16 k-points): from 45 s (bands at 43 k-points) to 52 s (bands at 61 k-points) on 16 vCPUs (Intel Xeon), summing to 2.4 min.", "Together these used 8.0 vCPU-hours."]}}